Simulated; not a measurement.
{"formula": "SnSb4Te7", "space_group": "P-3m1", "property": "band gap", "method": {"name": "HSE06, without phonons or spin–orbit coupling, but for the values that name the coupling", "program": "dft"}, "notes": ["The change that spin–orbit coupling makes to the gap is from HSE06 made self-consistent with it.", "In our tests on 16 gaps under 4 eV, HSE06 with the coupling was 0.2 eV narrower than measured on average, and it can be 1 eV narrower in an ionic crystal.", "The remaining notes are on the crystal's structure and ground state.", "The ground state's two gaps alone don't show whether spin–orbit coupling has inverted the bands."], "caution": "Some of these results are doubtful; see the notes after them.", "structure": {"cell": {"a": 4.316, "c": 24.254}, "sites": [["Sn", "1a", 0, 0, 0], ["Sb", "2d", "1/3", "2/3", 0.1598], ["Sb", "2d", "1/3", "2/3", 0.4191], ["Te", "1b", 0, 0, 0.5], ["Te", "2c", 0, 0, 0.2286], ["Te", "2d", "1/3", "2/3", 0.6505], ["Te", "2d", "1/3", "2/3", 0.9221]], "relaxed_in": "r²SCAN+rVV10", "starting_structure": "a calculated one from the Alexandria database"}, "values": {"band_gap_eV": 0.42, "gap_type": "direct", "valence_top_at": "A", "conduction_bottom_at": "A", "least_direct_gap_eV": 0.42, "band_gap_with_spin_orbit_eV": 0.0}, "ground_state": {"method": "r²SCAN+rVV10", "program": "dft", "energy_above_hull_meV_per_atom": 0, "band_gap_eV": 0.29, "band_gap_with_spin_orbit_eV": 0.08, "magnetic_order": "none"}, "notes_on_the_results": {"notes": ["With the coupling, any gap is under 0.05 eV.", "The remaining notes are on the crystal's structure and ground state.", "Learned potentials relaxed some other structures of this formula and put them higher, and DFT didn't calculate them, so one may still be lower."], "on_the_method": {"known_error": "In our tests on 27 semiconductors to which it gave under 1 eV, HSE06 missed the measured gap by 0.2 eV on average."}}, "run_times": {"this_property": ["HSE06 single point with band energies, 8 runs (12 atoms): from 29 s (25 k-points, bands at 4 k-points) to 84 s (98 k-points, bands at 4 k-points) on 16 vCPUs (AMD EPYC), summing to 5.7 min.", "HSE06+SOC single point with band energies (12 atoms, 25 k-points, bands at 2 k-points): 3.9 min on 16 vCPUs (AMD EPYC).", "Together these used 2.6 vCPU-hours."]}}